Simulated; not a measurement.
{"formula": "PuFe2GeC", "space_group": "Cmcm", "property": "magnetic ground state among collinear orders", "method": {"name": "r²SCAN", "program": "dft", "known_error": "On compounds of Ce, Yb and the actinides in our tests, it told rightly whether a magnet has a net moment or is an antiferromagnet in 29 of 41, and gave moments to 30 of 43 that have no magnetic order."}, "notes": ["The moments are spins alone, and a site's is that within a sphere whose radius is about 0.4 of its atom's shortest bond.", "The values with spin–orbit coupling rest on a further run, with no atom moved and the spins started along c. All the others leave it out. A small change in an actinide's spin doesn't show that the coupling matters little.", "r²SCAN puts the magnetic metals Cr, Fe and Co too low in energy beside many of their compounds, so one that has been made can seem unstable, most of all where that element is among its competing phases.", "A partly filled 5f shell has several states in r²SCAN, and a calculation can end in one that is up to 0.1 eV per atom above the lowest, with another gap and another ranking of the magnetic orders. In our tests, r²SCAN's volumes for metals with moments on plutonium ran from 6% too small to 10% too large.", "The moments on plutonium are the spins alone, without the orbital moment, which opposes the spin and is usually as large or larger. The real moments on plutonium, and their order, may be quite different, and in many such metals they vanish. With five 5f electrons plutonium's real moment is about 1 μB at most, and with six it is zero, so a larger spin here doesn't mean a larger real moment.", "The fillings of the 5f orbitals in these states weren't compared, so some of the difference between them may not be a coupling of the spins.", "Plain r²SCAN's moments in the antiferromagnetic metals that we tested were about right where the measured ones are large, but 1 to 2 μB too high where those are about 2 μB or less. Plain r²SCAN also gives moments, small or large, to many metals that have no magnetic order.", "DFT can miss strong correlation in the 5f bands of plutonium, so the real states at the Fermi level may be quite different."], "caution": "Some of these results are doubtful; see the notes after them.", "values": {"magnetic_order": "antiferromagnetic", "kind_of_order_is_decided_in_this_method": true, "net_moment_μB_per_formula_unit": 0.0, "site_moments_μB": {"Pu": [4.38, -4.38], "Fe": [2.07, -2.07], "Ge": [0.09, -0.09]}, "with_spin_orbit": {"sizes_of_spin_moments_μB": {"Pu": 4.13, "Fe": 2.06}}, "without_it_on_the_same_k_points": {"sizes_of_spin_moments_μB": {"Pu": 4.38, "Fe": 2.06}}, "list_of_orders": [{"order": "the ground state's order (spins opposed in none of the Fe–Fe pairs at 2.62 Å, half of the Fe–Pu pairs at 3.22 Å and all at 3.52 Å)", "energy_meV_per_magnetic_atom": -64}, {"order": "spins opposed in none of the Fe–Fe pairs at 2.62 Å, half of the Fe–Pu pairs at 3.22 Å and none at 3.52 Å", "energy_meV_per_magnetic_atom": -38}, {"order": "spins opposed in none of the Fe–Fe pairs at 2.62 Å, half of the Fe–Pu pairs at 3.22 Å and half at 3.52 Å", "energy_meV_per_magnetic_atom": -1.4}, {"order": "parallel spins", "energy_meV_per_magnetic_atom": 0}, {"order": "spins opposed in all of the Fe–Fe pairs at 2.62 Å, half of the Fe–Pu pairs at 3.22 Å and none at 3.52 Å", "energy_meV_per_magnetic_atom": 12.6}, {"order": "Fe opposed to Pu (spins opposed in none of the Fe–Fe pairs at 2.62 Å, all of the Fe–Pu pairs at 3.22 Å and all at 3.52 Å)", "energy_meV_per_magnetic_atom": 28}]}, "structure": {"cell": {"a": 3.631, "b": 10.919, "c": 7.257}, "sites": [["Pu", "4c", 0, 0.4603, 0.25], ["Fe", "8f", 0, 0.1662, 0.0528], ["Ge", "4c", 0, 0.7351, 0.25], ["C", "4a", 0, 0, 0]], "relaxed_in": "r²SCAN", "starting_structure": "a calculated one from the Alexandria database"}, "ground_state": {"method": "r²SCAN", "program": "dft", "energy_above_hull_meV_per_atom": 49}, "notes_on_the_results": {"notes": ["By their coarse meshes of k-points, the list's energies can be several meV off.", "Spins are parallel out to 2.86 Å, and opposed in all of the Fe–Pu pairs at 3.17 Å and in none at 3.22 Å.", "This is the lowest state found from 27 collinear starts. The list's distances and energies, per Pu or Fe atom, are from rougher runs with fewer k-points, on the structure relaxed from parallel spins. With the two compared states relaxed and with the full k-points, this state lies 77 meV per Pu or Fe atom below parallel spins. The list leaves out further states, from +0.2 up."]}}